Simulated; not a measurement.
{"film": "amorphous In–Ga–Zn oxide (In:Ga:Zn = 3:2:1)", "defect": "one added H", "series": "Added H atoms in amorphous In–Ga–Zn oxide (In:Ga:Zn = 3:2:1), from site to site", "method": "Plane-wave PAW DFT in our DFT code, at the one k-point (¼, ¼, ¼) and at the film's own fixed lattice. r²SCAN found the structures, with the middle of a smooth cutoff at 330 eV in the searches and then at 540 eV. HSE06, DD-PBE0 and HISS are single points at those structures, at 510 eV. DD-PBE0 has 1/ε∞ = 0.267 of exact exchange, by the film's calculated ε∞, and HISS is a double range-separated hybrid. An even number of electrons was relaxed without spin, and then tested for a lower magnetic state in r²SCAN, but in the hybrids only at saddles with a narrow gap. \"HSE06, relaxed\" is no single point, but has each structure converged again in HSE06. At each charge DFT relaxed starting structures about the site, and for a full shell that stayed there a learned potential proposed more. The lowest form at the site was taken, which needn't be the lowest in the cell. Where hops were searched, it then settled, step by step, into any lower minimum that it reaches with its electrons kept, either over less than 0.2 eV or, if that minimum is no hop away, by a way no higher than its lowest hop. Values are for the settled form unless they say otherwise. H was searched throughout one sphere, of radius 3.5 Å about an O, so its forms lie at different places. At +1 it's a hydroxyl. At −1 it was searched as H⁻ on metal, and separately as a hydroxyl beside two electrons that metals trap within 4.2 Å of the H, and a level takes the lower of those in each method unless it says otherwise. That second search mostly began by drawing two metals together as the O between them made way. It had no learned potential, hops or settling, so how fast its form arises is unknown, and charge 0 wasn't started from it. A formation energy has the Fermi level at the conduction edge, counts O from ½O₂ and H from ½H₂ at rest, and has Kumagai and Oba's correction for a charge's images. A level (q/q′) is the Fermi level at which those charges tie. Levels are counted from the same method's conduction edge in the perfect cell, with its atoms at rest, so a negative one is in the gap and a positive one in the band. That edge is at Γ, from a 2×2×2 mesh. Electrons that spread over more than a quarter of the atoms are the band's, and give no value. Atoms' shares and charges, lengths and harmonic wavenumbers are r²SCAN's. A free energy adds the ideal gas and three modes for each atom that comes or goes, and no other change in the film's vibrations or edges. To see whether the glass itself had relaxed, each full shell's form was undone, with any missing O put back in the best of up to 25 holes. A form one hop away wasn't, and may include such a gain. It's the end of one of the lowest few hops, and others may end lower. In, Ga and Zn count as bonded to O within 2.65, 2.35 and 2.5 Å, and to H within 2.45, 2.2 and 2.25. A bond to O is broken or made if it passes that by 0.15 Å on both sides. Coordinates are in Å from the O, the vacant site, the H or the middle of two H.", "film's_making": "The film is modelled by 8 cubic, periodic and stoichiometric cells of 174 atoms, with no surface and no hydrogen of their own. A learned potential cooled each from a melt, at 10 K/ps from 1,900 to 700 K, at no pressure. r²SCAN relaxed the cells to zero pressure, though a cube keeps a shear stress of about 1 GPa, and aged them: it put a vacancy (neutral, and +2) or a proton at each O, or a hydride beside each metal atom, relaxed, undid that and relaxed again, and kept any form that was over 0.04 eV lower with no O–O or metal–metal bond. A wider search can still find lower ones. A sputtered or ALD film isn't made so, and its structure may differ.", "known_errors": "At 34 sites r²SCAN's search was repeated with twice the effort and another seed. Of their 60 forms, 49 kept their energy within 0.05 eV. Seven came out lower, by up to 0.4 eV (about 30% of r²SCAN's gap), and four higher, by up to 0.75. Forms in five compositions were relaxed again in cells eight times as large, in r²SCAN at the lower cutoff and with no new search. Some bare vacancies then gave their electrons to the band, and fell by 0.4 to 1.5 eV (30% of r²SCAN's gap or more), so the small cell can hold forms that a film wouldn't. They were all three neutral ones whose filled level lay within 0.3 eV of the conduction edge, three of 13 from there to 0.7, and seven of nine at +1 within 0.6, but none of 13 deeper forms. With electrons kept at the defect, 39 levels moved by 0.05 eV (root mean square; 4% of that gap), and 81 formation energies by 0.06, but 20 others, in which more than five atoms move over 0.5 Å, by 0.18 (15%). At the same structures, 16 r²SCAN levels differed in VASP by 0.04 eV, and 40 formation energies by 0.07 (root mean squares; 3 and 5% of the gap). From each method's conduction edge, 29 levels lay on average 0.57 eV higher in r²SCAN than in the RPA with G₀W₀'s edge, and 0.40 higher in HSE06 (19 and 14% of G₀W₀'s gap). DD-PBE0's and HISS's differed from the RPA's by 2 and 5% of it (root mean squares), though their gaps are 17% wider. Those tests were made before the hydroxyl was searched at −1. With about twice the starts its energy stayed within 0.05 eV at 17 of 24 sites, fell at six, by up to 0.3 eV (about 25% of r²SCAN's gap), and rose at one, by 0.4. A site then also starts from the whole cell's other minima, which lowered about one in eight, by a median of 0.3 eV and up to 1.2. Others may be missed by as much. In cells eight times as large, 20 forms with two electrons trapped beside one H were relaxed again too. Five of the nine whose filled level lay over r²SCAN's conduction edge or within 0.3 eV of it gave them to the band, but none of 11 deeper ones. With their electrons kept, their levels moved by 0.05 eV (root mean square; 3% of r²SCAN's gap). With the hydroxyl, 13 r²SCAN levels differed in VASP by 0.02 eV (2% of the gap), and 11 lay on average 0.57 eV over the RPA's, HSE06's 0.36 over, DD-PBE0's 0.04 under and HISS's 0.06 over (19, 12, 1 and 2% of G₀W₀'s gap). The correction for images puts its whole charge at the H, which by a model of two point charges lowers its level by about 0.02 eV.", "lab_check": "We found no measured thermodynamic level or formation energy of this defect in an amorphous film, so those and their trends with composition are unchecked. r²SCAN and HSE06 make H a shallow donor in crystalline ZnO, In₂O₃ and β-Ga₂O₃, as H or muonium is observed to be, while DD-PBE0 and HISS put its (+1/−1) level 0.3 eV under β-Ga₂O₃'s conduction edge. In dense amorphous InGaZnO₄ each method makes the lowest H⁺ stabler than the lowest H⁻ up to the conduction edge, in all eight cells, and in HSE06 no neutral atom was stable at any of 58 sites, as measured carriers and muons imply. A hydroxyl beside two trapped electrons, which was searched after that check, is stabler than the cell's lowest H⁺ at the edge in one of them in DD-PBE0 and HISS, and in none in r²SCAN or HSE06. With no bar set, H⁻'s filled level there (at the 50 or so sites where it stood out from the valence band) was on average 27% shallower in HSE06 than a measured state that grows with H but may be OH's, and 3 to 6% deeper in HISS and DD-PBE0. Five of hydrogen's harmonic wavenumbers in crystalline ZnO and In₂O₃ were 5.3% from measured ones in r²SCAN (root mean square, with the stretches' anharmonicity taken out), which just misses our bar of 5%. HSE06's gap of amorphous InGaZnO₄ is 21% under measured ones, and DD-PBE0's and HISS's are 8 to 9% over.", "cell": {"atoms": "In36 Ga24 Zn12 O102", "side_Å": 13.03, "film's_density_g/cm³": 6.15}, "site": "cell 4, site 78, an O that was chosen at random, apart from its cell's others", "cell's_gap_eV": {"r²SCAN": 1.33, "HSE06": 2.38, "DD-PBE0": 3.24, "HISS": 3.36, "HSE06, relaxed": 2.49}, "calculated_static_permittivity_in_the_correction": 14.0, "charges": [{"charge": "+1", "starting_structures": "54, of which 14 went to another place or bonding", "hydrogen_is": "a hydroxyl", "hydrogen": [{"nearest_O_Å": 0.985, "next_O_Å": 1.85, "between_those_O_Å": 2.79, "nearest_O's_metals": "Zn at 2.03 Å (3 O), In at 2.23 Å (6 O)", "Bader_charge_e": 0.6}], "from_the_chosen_site_Å": 3.4, "film's_change": {"furthest_move": "Zn by 1.54 Å", "move_over_0.5_Å": "1 Zn and 1 Ga", "bonds_broken": "1 Ga–O and 2 Zn–O", "bonds_made": "1 Ga–O and 1 Zn–O"}, "atoms_within_3.5_Å_xyz": "H 0.00 0.00 0.00; O 0.33 -0.58 0.72; O -0.16 1.52 -1.05; Zn -0.86 0.06 2.23; In 2.47 0.05 0.73; Zn -0.76 0.46 -2.61; O -0.52 1.90 2.17; O 2.77 -0.79 -1.27; Ga -1.82 2.40 -0.94; O 0.80 -0.88 -2.96; O -2.96 1.49 0.16; O -2.39 -0.56 -2.29; O 1.95 0.68 2.71; Ga 1.19 2.56 1.94; O -2.91 -1.82 0.20; O 2.61 2.17 0.56; O 1.04 -3.24 -0.75", "H's_wavenumbers_cm⁻¹": [3371, 1093, 783], "formation_energy_eV": {"r²SCAN": -1.19, "HSE06": -0.93, "DD-PBE0": -0.56, "HISS": -0.45, "HSE06, relaxed": -0.88}, "of_which_the_images'_correction_in_r²SCAN_eV": 0.08}, {"charge": "0", "searched_without": "any start from the hydroxyl beside trapped electrons, which with one electron may be a form too, and the lowest", "starting_structures": "2, of which 2 gave electrons to the conduction band", "no_form": "r²SCAN found none here, and the hybrids weren't tried."}, {"charge": "−1", "searched_as": "H⁻ on metal", "starting_structures": "45, of which 10 went to another place or bonding and 11 gave electrons to the conduction band", "hydrogen_is": "H on metal", "hydrogen": [{"nearest_O_Å": 2.163, "its_metals": "In at 1.79 Å (5 O), Ga at 1.97 Å (4 O), Zn at 2.00 Å (4 O)", "Bader_charge_e": -0.45}], "from_the_chosen_site_Å": 3.05, "film's_change": {"furthest_move": "Zn by 1.40 Å", "move_over_0.5_Å": "4 Zn and 3 O", "bonds_broken": "2 In–O, 1 Ga–O and 4 Zn–O", "bonds_made": "1 In–O, 1 Ga–O and 3 Zn–O"}, "atoms_within_3.5_Å_xyz": "H 0.00 0.00 0.00; In 1.52 0.62 0.71; Ga -0.26 -1.67 1.02; Zn -1.66 0.21 -1.08; O -1.90 -0.68 0.77; O 1.95 -0.39 -1.39; O -1.37 2.08 -0.64; O 1.49 -1.41 1.63; O -0.37 -0.56 -2.59; O -0.22 -2.69 -0.56; Ga 0.90 -1.93 -1.76; O 0.60 1.11 2.64; Ga 1.13 0.60 -2.77; O 1.42 2.72 0.62; Zn -2.64 0.66 2.03", "H's_wavenumbers_cm⁻¹": [1682, 874, 726], "highest_filled_Kohn–Sham_level_with_over_8%_on_H,_where_near_or_over_the_valence_edge_eV": {"r²SCAN": -1.23, "HSE06": -2.08, "DD-PBE0": -2.92, "HISS": -2.92, "HSE06, relaxed": -2.16}, "formation_energy_eV": {"r²SCAN": 1.26, "HSE06": 0.96, "DD-PBE0": 0.58, "HISS": 0.44, "HSE06, relaxed": 0.91}, "of_which_the_images'_correction_in_r²SCAN_eV": 0.08}, {"charge": "−1", "searched_as": "a hydroxyl beside two trapped electrons", "starting_structures": "94, of which 24 went to another place or bonding, 52 gave electrons to the conduction band and 2 trapped their charge elsewhere in the film", "hydrogen_is": "a hydroxyl", "hydrogen": [{"nearest_O_Å": 0.968, "next_O_Å": 2.44, "between_those_O_Å": 2.74, "nearest_O's_metals": "Ga at 1.92 Å (5 O), In at 2.21 Å (6 O)", "Bader_charge_e": 0.59}], "trapped_electrons": {"of_the_highest_filled_level": "Ga with 3 O has 23% (and gains 0.73 e), Zn with 3 O has 13% (and gains 0.28 e)", "closest_of_those_metals": "Ga–Zn at 2.52 Å, against 2.83 in the perfect film"}, "from_the_chosen_site_Å": 2.46, "film's_change": {"furthest_move": "O by 1.70 Å", "move_over_0.5_Å": "5 O, 4 Zn, 1 In and 1 Ga", "bonds_broken": "2 In–O, 2 Ga–O and 6 Zn–O", "bonds_made": "2 In–O, 1 Ga–O and 4 Zn–O"}, "atoms_within_3.5_Å_xyz": "H 0.00 0.00 0.00; O 0.00 0.96 -0.13; Ga 1.80 1.61 -0.30; O 2.40 -0.27 0.36; O 0.23 -2.13 -1.45; In -1.56 2.04 1.01; Zn -0.10 -0.81 -2.80; Zn 1.68 -1.16 2.13; O -1.86 -2.36 1.08; O 0.06 -1.08 3.06; O -3.05 0.57 1.21; O -0.14 1.92 2.77", "H's_wavenumbers_cm⁻¹": [3709, 974, 544], "trapped_electrons'_Kohn–Sham_level_eV": {"r²SCAN": 0.04, "HSE06": -0.4, "DD-PBE0": -1.14, "HISS": -0.79, "HSE06, relaxed": -0.65}, "formation_energy_eV": {"r²SCAN": 1.3, "HSE06": 1.12, "DD-PBE0": 0.77, "HISS": 0.81, "HSE06, relaxed": 1.05}, "of_which_the_images'_correction_in_r²SCAN_eV": 0.03, "relaxed_at_+1,_in_r²SCAN_at_the_lower_cutoff": {"over_the_form_given_at_+1_eV": 0.54, "film's_furthest_atom_from_its_first_place_Å": 1.99}}], "level_(+1/−1)_from_the_conduction_edge_eV": {"r²SCAN": 1.23, "HSE06": 0.95, "DD-PBE0": 0.57, "HISS": 0.45, "HSE06, relaxed": 0.89}, "that_level_with_each_form_at_−1_eV": {"searched as H⁻ on metal": {"r²SCAN": 1.23, "HSE06": 0.95, "DD-PBE0": 0.57, "HISS": 0.45, "HSE06, relaxed": 0.89}, "searched as a hydroxyl beside two trapped electrons": {"r²SCAN": 1.24, "HSE06": 1.02, "DD-PBE0": 0.66, "HISS": 0.63, "HSE06, relaxed": 0.96}}, "stable_charge_at_the_conduction_edge,_before_any_hop": {"r²SCAN": "+1", "HSE06": "+1", "DD-PBE0": "+1", "HISS": "+1", "HSE06, relaxed": "+1"}, "those_methods_agree_on_it": true, "notes": ["In the second form at −1, in r²SCAN, the highest filled level lies over the conduction edge or within 0.3 eV of it, so in a larger cell the band may take its electrons.", "In the second form at −1, the film doesn't go back once the defect is undone, but in r²SCAN stays 0.73 eV over where it began.", "The second search at −1 passed over 2 of its lowest minima, as undoing such a one left the glass itself lower."], "note_on_the_runs": "A run of rough relaxations has up to four, with the time of all and the steps of the longest.", "run_times": ["rough r²SCAN relaxations of a search, in our DFT code, 30 runs (174 to 175 atoms): 57 to 654 s each on 8 vCPUs (AMD EPYC, Intel Xeon).", "relaxations with a learned potential, and not DFT, 2 runs (175 atoms): 7 to 8 s each on one shared H100.", "r²SCAN relaxation and single point, in our DFT code, 6 runs (174 to 175 atoms): 169 to 301 s each on 8 vCPUs (AMD EPYC).", "single points in HSE06, DD-PBE0, HISS, with the search for lower states, in our DFT code, 3 runs (174 to 175 atoms): 38 to 47 s each on one H200.", "HSE06 relaxation and single point, in our DFT code, 3 runs (174 to 175 atoms): 21 s each on one H200.", "r²SCAN force constants by finite differences, in our DFT code, 3 runs (175 atoms): 148 to 350 s each on 8 vCPUs (AMD EPYC).", "the molecule H₂ in each method, in our DFT code (2 atoms): 179 s on 8 vCPUs (AMD EPYC).", "rough r²SCAN relaxations of a search, in our DFT code, 28 runs (174 to 175 atoms): 184 to 1,900 s each on 4 vCPUs (AMD EPYC, Intel Xeon).", "single points in HSE06, DD-PBE0, HISS, with the search for lower states, in our DFT code (175 atoms): 43 s on one H100.", "HSE06 relaxation and single point, in our DFT code (175 atoms): 24 s on one H100.", "rough r²SCAN relaxations of a search, in our DFT code (174 atoms): 7 s on one H200.", "r²SCAN relaxation and single point, in our DFT code (174 atoms): 12 s on one H200.", "single points in r²SCAN, HSE06, DD-PBE0, HISS, with the search for lower states, in our DFT code (174 atoms): 120 s on one H200.", "single points in HSE06, with the search for lower states, in our DFT code (174 atoms): 36 s on one H200."]}